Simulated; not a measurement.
{"formula": "Al2W3O12", "space_group": "Pbcn", "property": "the elastic constants, and the bulk, shear and Young's moduli", "method": {"name": "small strains, starting from the crystal as relaxed in LAK", "program": "VASP 6.6.1", "run_in": "LAK", "as_run": ["VASP strained the relaxed crystal, in LAK."], "in_general": "The cell is strained slightly along each independent direction, its atoms are relaxed, and the elastic constants are read from the stresses, in the ground state's own method and magnetic order. The moduli are Hill's means for a dense polycrystal at 0 K. They say how a perfect crystal gives at first, and nothing of when it yields or breaks. Our DFT code, VASP or ABINIT gives the forces and stresses, and our own scripts fit the constants to them. Outside our DFT code they also relax the atoms, and they correct VASP's stress for its cutoff."}, "notes": ["VASP strained the relaxed crystal, in LAK."], "caution": "Some of these results are doubtful; see the notes after them.", "values": {"bulk_modulus_in_GPa": null, "shear_modulus_in_GPa": null, "Young's_modulus_in_GPa": null}, "structure": {"cell": {"a": 12.606, "b": 9.09, "c": 9.171}, "sites": [["Al", "8d", 0.12, 0.2502, 0.0352], ["W", "4c", 0, 0.5249, 0.25], ["W", "8d", 0.145, 0.1026, 0.3811], ["O", "8d", 0.0201, 0.1803, 0.426], ["O", "8d", 0.0645, 0.3644, 0.8821], ["O", "8d", 0.0962, 0.4102, 0.1651], ["O", "8d", 0.1405, 0.0909, 0.9077], ["O", "8d", 0.1712, 0.1371, 0.1935], ["O", "8d", 0.2439, 0.1819, 0.4942]], "relaxed_in": "LAK", "starting_structure": "a calculated one from the Materials Project"}, "notes_on_the_results": {"notes": ["Stiffness: a strain of about 1% moves atoms by up to 0.21 Å, too far for the stresses to be taken as linear in it, so there are no reliable elastic constants. The crystal is very soft along that motion, or unstable. Atoms of the site O3 move furthest, one of them roughly along [10−1], under the strain ε₃ = −1%, ε₆ = +1.5% (x along a and y in the plane of a and b).", "A linear fit to the stresses all the same gives, in GPa, C₁₁ = 87.2, C₁₂ = 16.9, C₁₃ = 12.0, C₂₂ = 150, C₂₃ = 38.9, C₃₃ = 128, C₄₄ = 53.4, C₅₅ = 36.1, C₆₆ = 29.8 (atoms relaxed under strains of about 1%, x along a and y in the plane of a and b). Hill's mean of those gives a bulk modulus of 53.3 GPa and a shear modulus of 42.3 GPa. These numbers may be far off, and don't count as results."]}, "run_times": {"this_calculation": ["The learned potential PET-OMat, finite-difference Hessian to precondition DFT's relaxation, 6 runs (68 atoms): 21 to 23 s each on 4 vCPUs (Intel Xeon), summing to 2.2 min.", "VASP, LAK relaxation in a fixed cell for the elastic constants, 6 runs (68 atoms, 24 k-points): from 90 min (8 steps) to 3.6 h (22 steps) on 32 vCPUs, summing to 13 h.", "Together these used 426 vCPU-hours."]}}